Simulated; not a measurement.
{"formula": "LaY2Si4", "space_group": "Immm", "property": "optical response and colour of a metal", "method": {"name": "r²SCAN", "program": "dft", "known_error": "In our tests on 21 metals, its reflectance near 633 nm missed the measured one by 4 percentage points in the median, but by 19 to 28 in copper, TiN and AuAl₂, and in an earlier test by 38 in VN."}, "notes": ["The spectrum is that of independent particles, without local fields or spin–orbit coupling. The free electrons' damping isn't calculated, but taken as 0.1 eV. The transitions between bands are smeared by 0.1 eV, and their lifetimes, which would smooth peaks and dips, are left out.", "A reflectance is a flat surface's at normal incidence, and the colour is that of its mirror reflection in daylight. They and ε are means over polarisations. The film is free-standing and has that mean ε, and the sunlight is AM1.5G. The sphere is far smaller than the wavelength, and a value for a range is a mean over photon energy. The dip is the lowest clear local minimum from 390 to 750 nm, and its place is only rough.", "r²SCAN misplaces the f levels of La, so the transitions from or to them are unreliable.", "The lowest plasmon is taken as the first energy at which ε₁ rises through zero with an ε₂ under 2, or under 5 if that zero is sharp. The strongest peak of energy loss can lie far higher. Over 8 eV ε₁ often grazes zero, so the plasmon can be many eV wide, and another zero could have counted. Its energy hasn't been tested against measurement."], "structure": {"cell": {"a": 3.911, "b": 4.393, "c": 17.606}, "sites": [["La", "2a", 0, 0, 0], ["Y", "4j", 0.5, 0, 0.1829], ["Si", "4i", 0, 0, 0.4322], ["Si", "4j", 0.5, 0, 0.3503]], "relaxed_in": "r²SCAN", "starting_structure": "a calculated one from the Alexandria database"}, "values": {"unscreened_plasma_energy_of_free_electrons_eV": 3.23, "least_unscreened_plasma_energy_over_polarisations_eV": 2.08, "polarisation_of_plasmon_and_onset": "along a", "lowest_plasmon_eV": 14.61, "interband_onset_eV": null, "reflectance_percent": {"450 nm": 39, "550 nm": 48, "633 nm": 52, "650 nm": 53}, "permittivity_at_633_nm": {"ε1": -0.77, "ε2": 17}, "dip_in_reflectance": {"wavelength_nm": 470, "reflectance_percent": 39}, "interband_ε2": {"0.5 eV": 48, "0.75 eV": 30, "1 eV": 24, "1.25 eV": 27, "1.5 eV": 27, "2 eV": 16, "3 eV": 13, "5 eV": 9.1}, "plasmonic_quality_−ε1/ε2_at_633_nm": 0.05, "colour_CIELAB": {"L*": 75, "a*": 1, "b*": 9, "C*": 9}, "sunlight_absorbed_by_an_opaque_piece_percent": 47, "daylight_through_a_10_nm_film_percent": 31, "width_of_hyperbolic_range_eV": 0.0, "absorption_of_a_small_sphere_in_water_um2_per_um3": {"400 to 700 nm": 16, "700 to 1350 nm": 5.1}, "mean_interband_ε2_from_800_to_2500_nm": 29}, "ground_state": {"method": "r²SCAN", "program": "dft", "energy_above_hull_meV_per_atom": 0, "magnetic_order": "none"}, "notes_on_the_results": {"notes": ["The free electrons' plasma energy is 3.23 eV (4.3 along a, 2.1 along b and 2.9 along c). The plasmon is given for light polarised along a, where the crystal conducts best. That polarisation's ε₁ first rises through zero at 2.18 eV, but with an ε₂ of 15 that is too damped to count as a plasmon. The lowest zero that is sharp, or has little loss, is the plasmon at 14.61 eV.", "Up to 8 eV, the mean ε₂ of the transitions between bands has a local peak of 16 at 3.7 eV. For light polarised along a, the ε₂ of the transitions between bands is already over 1 at 0.3 eV, the lowest energy that is looked at, so no onset is given. A clear window, in which it stays under 1 just above the plasmon, is looked for only where the plasmon lies under 5 eV.", "At 633 nm, by axis, ε is −1.7 + 17i along a, 2.6 + 15i along b and −3.2 + 18i along c. Depending on the polarisation, it reflects 53% along a, 46% along b and 56% along c, a contrast of 10 points.", "Between 0.5 and 5 eV, a small sphere of it in water absorbs with its most prominent peak at 2.50 eV, where its cross-section for each volume is 20 μm² per μm³ and ε is 0.92 + 10i for the polarisation that absorbs most. By 5 eV that cross-section has risen further, to 60. The sphere's plasmon needs ε₁ near −3.5 and a small ε₂.", "From 0.51 eV to 2.57 eV, ε₁ is negative for one polarisation and positive for another, and that is the widest of several such stretches. But to count as hyperbolic it has to be larger in size than ε₂ in both, and no such range is 0.05 eV wide. Within that stretch it comes nearest at 0.72 eV, where ε is −24 + 35i along a, 9.9 + 28i along b and −6.2 + 38i along c."]}, "run_times": {"this_property": ["r²SCAN single point with independent-particle optics (7 atoms, 384 k-points, 66 empty bands): 14 min on 4 vCPUs (AMD EPYC)."]}}